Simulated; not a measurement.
{"material": "perovskite SrTiO₃ with 1 La for Sr and 1 Li for Sr in 8 formula units, in the lowest arrangement found, stress-free", "wanted": "its permittivity, soft modes and gap, as a capacitor's dielectric", "series": ["perovskite SrTiO₃ with 1 La for Sr in 8 formula units, made neutral, in the lowest arrangement found, stress-free: what makes it neutral changes", "perovskite SrTiO₃ with n times 1 La for Sr and 1 Li for Sr, in the lowest arrangement found, stress-free: the share changes", "perovskite SrTiO₃ with 1 M for Sr and 1 Li for Sr in 8 formula units, in the lowest arrangement found, stress-free: M changes", "perovskite SrTiO₃ with 1 La for Sr and 1 M for Sr in 8 formula units, in the lowest arrangement found, stress-free: M changes", "perovskite ATiO₃ with 1 La for A and 1 Li for A in 8 formula units, in the lowest arrangement found, stress-free: A changes", "perovskite SrMO₃ with 1 La for Sr and 1 Li for Sr in 8 formula units, in the lowest arrangement found, stress-free: M changes"], "method": "Plane-wave PAW DFT in VASP 6.6.1 (a patched build, r10), at 0 K and without spin, in a neutral periodic cell, Sr₆LaLiTi₈O₂₄. It has a cutoff of 600 eV, mostly the GW potentials, a correction for Pulay stress, and 8 k-points, moved a quarter of a step off Γ. The learned potential PET-MAD relaxed all 3 distinct arrangements of the added and missing atoms. It then searched for distortions from 40 shaken starts, and PBEsol relaxed its lowest 3 minima and went on from the lowest. Each functional relaxed the atoms and the lattice itself, and went on downhill wherever a vibration at Γ was unstable, alone or with a strain, whose stiffness was taken from the learned potential. So only distortions with this cell's period were tried. Force constants are by central differences: along all 117 directions in PBEsol, and along the soft and polar ones (19 in r²SCAN+rVV10 and 20 in the LDA) in the others, with PBEsol's between the rest. Optical permittivities and Born charges are by perturbation theory, which VASP doesn't have for meta-GGAs. So each permittivity that is labelled r²SCAN+rVV10 has that functional's structure and forces, but PBEsol's optical part and Born charges on that structure. For fields of 1 MV/cm, the atoms are relaxed at fixed strain under the field's forces on their zero-field Born charges, with the symmetry that the field leaves. Gaps are on a finer mesh through Γ. A hybrid's is for the r²SCAN+rVV10 structure, as PBEsol's gap there plus the hybrid's change from it on a coarse mesh. The dielectric-dependent hybrid is PBE0 with its share of exact exchange set to 1 over PBEsol's mean optical permittivity there.", "definitions": "Permittivities are relative and at fixed strain, for one domain with classical ions at 0 K, and have no part from moving walls, hopping defects or carriers. a, b and c are the conventional axes of the ideal perovskite structure, as this cell deforms them. Where it shears them, values along a, b and c are along the three perpendicular directions that lie nearest to them. A mean is a third of the trace. A numerical range is for every force constant being 0.1 eV/Å² stiffer or softer, and a permittivity is given as over a value where a direction that carries a dipole is too flat to resolve. The permittivity between two fields is the change in electric displacement over the change in field, each applied to the relaxed cell. An axis's soft mode is the lowest transverse vibration that gives at least a tenth of the ions' permittivity along it, or else the one that gives most. Where several give about a tenth, a slight change in the forces can change which that is. A negative frequency is an imaginary one. A polar distortion is one that allows a polarisation which the ions on their ideal sites wouldn't, and may be only a dopant's off-centring. Shifts are from the nearest ideal sites, less the anions' mean shift. Their polarisation has no part from the electrons, and includes that of the atoms that move around a dopant or vacancy, which isn't ferroelectricity. Space groups hold within 0.012 Å, and coordinations are Hoppe's effective ones. A cell's framework is the bonds of the cations on Ti's sites, up to 1.3 times each one's mean length. The cell counts as its phase while it keeps most of the ideal framework's bonds, gains few others, and keeps roughly its shape, so it may be tilted, distorted, or rebuilt around a dopant.", "known_errors": ["Against measurements, where the first method is judged by marks that were set beforehand. In these checks alone, a cell with any polar distortion counts as having a 1/ε of 0, since none of the measured crystals is ferroelectric.", "1/ε of titanates and KTaO₃ at room temperature, in r²SCAN+rVV10, PBEsol and the LDA: 5 values are off by a mean 46%, 61% and 32%, or with signs −43%, −61% and −12% (mark 20%). That misses. Scored again afterwards, with each polar cell's own permittivity: 5 values are off by a mean 36%, 42% and 32%, or with signs −33%, −41% and −12%.", "1/ε of rutile, titanates and BaZrO₃ under 50 K, in r²SCAN+rVV10, PBEsol and the LDA: 6 values are off by a mean 32%, 49% and 31%, or with signs −27%, −49% and −2.7% (mark 20%). That misses.", "1/ε between undoped oxides or their axes, in r²SCAN+rVV10, PBEsol and the LDA: 20 changes are off by 23%, 24% and 26% of their mean size (mark 50%); the sign is right in 20, 20 and 20 of 20 (mark 80%). That passes. Scored again afterwards, with each polar cell's own permittivity: 20 changes are off by 24%, 26% and 26% of their mean size; the sign is right in 20, 19 and 20 of 20.", "1/ε with doping or alloying, in rutile, perovskites and MgO, where Al in rutile has only a sign, in r²SCAN+rVV10, PBEsol and the LDA: 7 changes are off by 132%, 122% and 136% of their mean size (mark 50%); the sign is right in 8, 5 and 7 of 10 (mark 80%). That misses. Scored again afterwards, with each polar cell's own permittivity: 7 changes are off by 62%, 72% and 63% of their mean size; the sign is right in 8, 6 and 7 of 10.", "Whether a crystal, alloy or strained film is ferroelectric when cold, in r²SCAN+rVV10, PBEsol and the LDA: it's right in 17, 15 and 17 of 19 (mark 80%). That passes.", "SrTiO₃'s permittivity between ±1 MV/cm at room temperature, from a fit that is probably extrapolated, and which of two directions in rutile a field lowers more, in r²SCAN+rVV10, PBEsol and the LDA: 1 value is off by 39%, 54% and 17%, or with signs 39%, 54% and 17% (mark 30%); the sign is right in 1, 1 and 1 of 1 (mark 100%). That misses.", "Undoped oxides' soft modes at room temperature, in r²SCAN+rVV10, PBEsol and the LDA: 11 values are off by a mean 17%, 27% and 15%, or with signs −14%, −27% and −9% (mark 15%). That misses.", "Undoped oxides' lattice constants at room temperature, in r²SCAN+rVV10, PBEsol and the LDA: 12 values are off by a mean 0.2%, 0.3% and 1.2%, or with signs −0.2%, −0.3% and −1.2% (mark 0.5%). That passes.", "Undoped oxides' optical permittivity, which for the first method is PBEsol's on its structure, in r²SCAN+rVV10, PBEsol and the LDA: 7 values are off by a mean 15%, 16% and 15%, or with signs 15%, 16% and 15% (mark 10%). That misses.", "Undoped oxides' gaps, mostly optical ones, in HSE06, the dielectric-dependent hybrid, r²SCAN+rVV10, PBEsol and the LDA: 18 values are off by a mean 8%, 6%, 29%, 42% and 40%, or with signs −2.6%, 3.0%, −29%, −42% and −40% (mark 10%); 11 changes are off by 38%, 20%, 38%, 48% and 43% of their mean size (mark 50%); the sign is right in 10, 11, 10, 9 and 10 of 11 (mark 80%). That passes.", "Undoped SrTiO₃ is slightly ferroelectric here in r²SCAN+rVV10 and PBEsol, but not in the LDA, so a change that undoes this can raise its permittivity. The real crystal isn't polar even when cold, because of its ions' quantum motion, which is left out here.", "A ferroelectric cell's permittivity is that of one frozen domain. So a dopant or strain that makes it more polar can lower it here, and yet raise it at room temperature, by bringing the Curie point nearer. No such permittivity has a check against measurements.", "A finer k-mesh moved a soft mode's force constant by up to 0.1 eV/Å² in rutile, anatase and SrTiO₃, which is about 3% of a permittivity of 100, and 30% of one of 1,000. Equivalent axes can differ by as much. Four cases were repeated whole on finer meshes, which moved their gaps by under 1%.", "In the first 63 repeats in Quantum ESPRESSO, with other potentials, PBEsol's 1/ε differed by a median 3%. Soft crystals differed more: KTaO₃'s permittivity was about 330 here and 2,500 there, and BaO's 109 and 75.", "A doped cell is one arrangement, and not an average over them. So the arrangement, and the cell's shape, can decide the sign of a change, and of a trend with the share.", "The learned potential slightly favours polar forms. Of the first 135 cells that were searched again from another seed, two ended lower, by 1 and 4 meV per formula unit. "], "doubts": ["Some of these results are doubtful; see the notes after them."], "static_permittivity_along_a_b_c": {"r²SCAN+rVV10": [66.5, 66.5, 147], "PBEsol": [66.6, 66.6, 170], "LDA": [69.0, 69.0, 127]}, "mean_static_permittivity": {"r²SCAN+rVV10": 93.3, "PBEsol": 101, "LDA": 88.2}, "principal_static_permittivities": {"r²SCAN+rVV10": [49.0, 84.1, 147], "PBEsol": [48.4, 84.9, 170], "LDA": [53.7, 84.3, 127]}, "optical_permittivity_along_a_b_c": {"PBEsol on the r²SCAN+rVV10 structure": [5.93, 5.93, 6.09], "PBEsol": [5.9, 5.9, 6.07], "LDA": [6.03, 6.03, 6.14]}, "along c (the most polarisable axis in PBEsol)": {"static_permittivity's_numerical_range": {"r²SCAN+rVV10": [139, 156], "PBEsol": [158, 183], "LDA": [120, 133]}, "permittivity_between_fields_of_±1_MV_per_cm": {"r²SCAN+rVV10": 124, "PBEsol": 137, "LDA": 114}, "polarisation_gained_in_each_field_uC_per_cm2": {"r²SCAN+rVV10": [10.93, 10.93], "PBEsol": [12.0, 12.0], "LDA": [10.02, 10.02]}, "energy_stored_in_each_field_J_per_cm3": {"r²SCAN+rVV10": [5.04, 5.04], "PBEsol": [5.42, 5.42], "LDA": [4.77, 4.77]}}, "soft_mode_along_a_b_c_per_cm": {"r²SCAN+rVV10": [146, 146, 91], "PBEsol": [139, 139, 83], "LDA": [146, 146, 124]}, "its_share_of_the_ions'_permittivity": {"r²SCAN+rVV10": [0.21, 0.21, 0.14], "PBEsol": [0.17, 0.17, 0.18], "LDA": [0.14, 0.14, 0.17]}, "the_cell's_lowest_and_highest_optical_vibration_per_cm": {"PBEsol": [49, 821]}, "gap_eV": {"r²SCAN+rVV10": 2.58, "PBEsol": 2.2, "LDA": 2.17, "HSE06": 3.73, "dielectric-dependent hybrid": 3.71}, "dielectric-dependent_hybrid's_share_of_exact_exchange": 0.167, "space_group": {"r²SCAN+rVV10": "Amm2, with a polar distortion", "PBEsol": "Amm2, with a polar distortion", "LDA": "Amm2, with a polar distortion"}, "a_b_c_A": {"r²SCAN+rVV10": [3.91, 3.91, 3.856], "PBEsol": [3.904, 3.904, 3.848], "LDA": [3.865, 3.865, 3.816]}, "angles_deg": {"r²SCAN+rVV10": [90.0, 90.0, 90.6], "PBEsol": [90.0, 90.0, 90.6], "LDA": [90.0, 90.0, 90.6]}, "volume_per_formula_unit_A3": {"r²SCAN+rVV10": 58.94, "PBEsol": 58.65, "LDA": 57.0}, "mean_polar_shift_of_Ti_along_a_b_c_A": {"r²SCAN+rVV10": [0.094, -0.094, 0.0], "PBEsol": [0.098, -0.098, 0.0], "LDA": [0.082, -0.082, 0.0]}, "polarisation_of_the_ions'_shifts_by_formal_charges_uC_per_cm2": {"r²SCAN+rVV10": 22.7, "PBEsol": 23.8, "LDA": 21.0}, "mean_angle_at_the_anions_that_join_octahedra_deg": {"r²SCAN+rVV10": 166.9, "PBEsol": 165.9, "LDA": 166.0}, "what_explains_them_in_r²SCAN+rVV10": {"by_element": {"Sr": {"mean_bond_A": 2.714, "shortest_bond_A": 2.473, "coordination": 11.0, "largest_shift_A": 0.14, "mean_PBEsol_born_charge_along_a_b_c_e": [2.57, 2.57, 2.49]}, "Li": {"mean_bond_A": 2.195, "shortest_bond_A": 2.164, "coordination": 5.0, "largest_shift_A": 0.95, "mean_PBEsol_born_charge_along_a_b_c_e": [1.2, 1.2, 1.28]}, "La": {"mean_bond_A": 2.641, "shortest_bond_A": 2.556, "coordination": 10.5, "largest_shift_A": 0.15, "mean_PBEsol_born_charge_along_a_b_c_e": [4.26, 4.26, 3.91]}, "Ti": {"mean_bond_A": 1.941, "shortest_bond_A": 1.846, "coordination": 5.7, "largest_shift_A": 0.15, "mean_PBEsol_born_charge_along_a_b_c_e": [6.5, 6.5, 6.87]}, "O": {"largest_shift_A": 0.34, "mean_PBEsol_born_charge_along_a_b_c_e": [-3.04, -3.04, -3.13]}}, "framework's_bonds": {"ideal": 48, "lost": 0, "new": 0}, "valence_edge": {"over_the_mean_potential_at_the_oxygen_cores_eV": 122.18, "elements'_shares": {"O": 0.98}}, "conduction_edge": {"over_the_mean_potential_at_the_oxygen_cores_eV": 124.76, "elements'_shares": {"Ti": 0.94}}}, "changes": {"from": "perovskite SrTiO₃, stress-free", "1000 over the mean static permittivity": {"r²SCAN+rVV10": 9.2, "PBEsol": 6.8, "LDA": 9.8, "methods_agree_on_the_sign": "yes"}, "the permittivity between fields of ±1 MV/cm along the most polarisable axis": {"r²SCAN+rVV10": -115.0, "PBEsol": -130.0, "LDA": -81.0, "methods_agree_on_the_sign": "yes"}, "the gap, in eV": {"r²SCAN+rVV10": 0.2, "PBEsol": 0.08, "LDA": 0.19, "HSE06": 0.24, "dielectric-dependent hybrid": 0.29, "methods_agree_on_the_sign": "yes"}}, "r²SCAN+rVV10_structure": {"cell_A": [[7.819, -0.039, 0.0], [-0.039, 7.819, 0.0], [0.0, 0.0, 7.713]], "fractional_positions": {"Sr": "0.0014 0.9949 0.0000; 0.9993 0.9981 0.5000; 0.9964 0.5036 0.5000; 0.5064 0.9936 0.5000; 0.5051 0.4986 0.0000; 0.5019 0.5007 0.5000", "Li": "0.0797 0.4203 0.0000", "La": "0.5071 0.9929 0.0000", "Ti": "0.2572 0.2428 0.2544; 0.2572 0.2428 0.7456; 0.2481 0.7385 0.2461; 0.2481 0.7385 0.7539; 0.7615 0.2519 0.2461; 0.7615 0.2519 0.7539; 0.7569 0.7431 0.2485; 0.7569 0.7431 0.7515", "O": "0.2745 0.2255 0.0000; 0.9958 0.2560 0.2167; 0.2464 0.0062 0.2754; 0.2189 0.2811 0.5000; 0.9958 0.2560 0.7833; 0.2464 0.0062 0.7246; 0.2466 0.7928 0.0000; 0.9954 0.7611 0.2625; 0.2440 0.5042 0.2167; 0.2552 0.7250 0.5000; 0.9954 0.7611 0.7375; 0.2440 0.5042 0.7833; 0.7072 0.2534 0.0000; 0.4938 0.2536 0.2754; 0.7411 0.0063 0.2382; 0.7750 0.2448 0.5000; 0.4938 0.2536 0.7246; 0.7411 0.0063 0.7618; 0.7437 0.7563 0.0000; 0.4937 0.7589 0.2382; 0.7389 0.5046 0.2625; 0.7362 0.7638 0.5000; 0.4937 0.7589 0.7618; 0.7389 0.5046 0.7375"}}, "notes_on_the_results": {"doubts": ["In r²SCAN+rVV10, PBEsol and the LDA the cell is polar, so its permittivity may be a frozen ferroelectric's, and far from that at room temperature."]}, "run_times": ["a search with the learned potential PET-MAD (40 atoms): 345 s on 16 vCPUs (AMD EPYC).", "PBEsol relaxation in VASP, 4 runs (40 atoms): 247 to 705 s each on 32 vCPUs (AMD EPYC, Intel Xeon).", "PBEsol forces on displaced atoms in VASP, 4 runs (40 atoms): 1,681 to 2,473 s each on 32 vCPUs (AMD EPYC, Intel Xeon).", "r²SCAN+rVV10 relaxation in VASP (40 atoms): 1,665 s on 32 vCPUs (AMD EPYC).", "PBEsol permittivity and Born charges by perturbation theory in VASP, 2 runs (40 atoms): 1,646 to 2,714 s each on 32 vCPUs (AMD EPYC).", "r²SCAN+rVV10 forces on displaced atoms in VASP, 5 runs (40 atoms): 644 to 1,407 s each on 32 vCPUs (AMD EPYC).", "r²SCAN+rVV10 relaxation under constant forces in VASP (40 atoms): 1,509 s on 32 vCPUs (AMD EPYC).", "r²SCAN+rVV10 levels on a fine mesh in VASP (40 atoms): 1,021 s on 32 vCPUs (AMD EPYC).", "PBEsol relaxation under constant forces in VASP (40 atoms): 759 s on 32 vCPUs (AMD EPYC).", "PBEsol levels on a fine mesh in VASP, 2 runs (40 atoms): 285 to 367 s each on 32 vCPUs (AMD EPYC, Intel Xeon).", "LDA relaxation in VASP (40 atoms): 335 s on 32 vCPUs (AMD EPYC).", "LDA forces on displaced atoms in VASP, 2 runs (40 atoms): 288 to 1,576 s each on 32 vCPUs (AMD EPYC).", "LDA permittivity and Born charges by perturbation theory in VASP (40 atoms): 1,639 s on 32 vCPUs (AMD EPYC).", "LDA relaxation under constant forces in VASP (40 atoms): 262 s on 32 vCPUs (Intel Xeon).", "LDA levels on a fine mesh in VASP (40 atoms): 617 s on 32 vCPUs (AMD EPYC).", "HSE06 single point in VASP (40 atoms): 1,419 s on 32 vCPUs (AMD EPYC).", "dielectric-dependent hybrid single point in VASP (40 atoms): 798 s on 32 vCPUs (AMD EPYC)."]}